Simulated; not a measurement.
{"formula": "La3CoSn2", "space_group": "Pnma", "property": "band gap", "method": {"name": "HSE06, without phonons or spin–orbit coupling", "program": "dft", "known_error": "In our tests HSE06 closed several narrow gaps, of up to 0.3 eV, and an optical one of 0.75 eV. A zero can also be false where the real crystal has a lower symmetry."}, "notes": ["The remaining notes are on the crystal's structure and ground state.", "r²SCAN puts the magnetic metals Cr, Fe and Co too low in energy beside many of their compounds, so one that has been made can seem unstable, most of all where that element is among its competing phases.", "r²SCAN can give a metal moments that are too large, or that the real one lacks, and can choose the wrong order."], "structure": {"cell": {"a": 12.829, "b": 4.598, "c": 12.229}, "sites": [["La", "4c", 0.0542, 0.25, 0.1322], ["La", "4c", 0.2298, 0.25, 0.7965], ["La", "4c", 0.3775, 0.25, 0.0567], ["Co", "4c", 0.1304, 0.25, 0.3733], ["Sn", "4c", 0.3066, 0.25, 0.4952], ["Sn", "4c", 0.4841, 0.25, 0.8165]], "relaxed_in": "r²SCAN", "starting_structure": "a guess, made by putting other elements into a known structure and scaling its cell"}, "values": {"band_gap_eV": 0.0}, "ground_state": {"method": "r²SCAN", "program": "dft", "energy_above_hull_meV_per_atom": 81, "band_gap_eV": 0.0, "band_gap_with_spin_orbit_eV": 0.0, "magnetic_order": "ferrimagnetic"}, "notes_on_the_results": {"notes": ["Neither spin has a gap at the Fermi level in HSE06."]}, "run_times": {"this_property": ["HSE06 single point with band energies (24 atoms, 12 k-points, bands at 8 k-points, spin-polarised): 4.9 min on 32 vCPUs (Intel Xeon).", "HSE06 single point (24 atoms, 12 k-points, spin-polarised): 2.4 min on 32 vCPUs (Intel Xeon).", "Together these used 3.9 vCPU-hours."]}}